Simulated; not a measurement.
{"material": "amorphous SiO₂/largely crystalline HfO₂ with an oxide layer of 75% Ge and 25% Ti", "family": "dipole layers between amorphous silica and largely crystalline hafnia", "design": {"dopant": "Ge", "codopant": "Ti", "share": 25}, "added_cations_1e14_per_cm2": {"Ge": 5.44, "Ti": 1.81}, "method": "Learned potentials made this structure. NEP89 quenched the two films, and PET-MAD relaxed them, and then, with every mass set to 25 u, melted the middle of the stack at 5000 K, held it at 3200 K for 4.5 ps, cooled it to 1400 K in 9 ps and then to 100 K, and relaxed it. r²SCAN at 500 eV (PAW, Γ point, dipole correction) then relaxed it for up to 12 steps, towards 0.12 eV/Å. Atoms tagged 0 stayed where the potentials put them, and those tagged 2 moved as one body. The undoped stacks' and crystalline oxides' values were calculated beforehand in the DFT code, with the same PAW files. A threshold shift is the vacuum step of a blank, which is the same stack with a layer of HfO₂, less this stack's.", "check_against_measurements": "This method missed its check: for six elements, differences between mean shifts were 0.32 V off, where 0.25 was allowed and predicting no change gives 0.44. That supports a large change's direction, and not its size. The other quantities are unchecked. No measured shift was compared for Ge. Measured with Ti alone, in other stacks: about +0.25 V for 1 nm of its oxide (Maeng et al., Applied Physics Letters 96, 082905, 2010).", "limits": "There is no silicon channel, gate metal or fixed charge, and the layer was put at the interface by hand. The potentials have no explicit long-range electrostatics. PET-MAD's energies favour large dipoles more than r²SCAN's do, so it probably exaggerates differences between layers. The slab's free faces can set its gap. The melt's height is fixed by an assumed volume for each oxide, which the added thickness mostly repeats.", "note": "This is one small glass. Its step scatters from glass to glass by 0.6 to 1.2 V, depending on the layer, so only the mean of many is a prediction. A state's shares are as the DFT code divides it among the atoms, and another division would give other shares.", "zero_of_the_shifts": "The blank only adds HfO₂ to HfO₂, which should shift nothing, yet its vacuum step lies 0.26 ± 0.05 V from that of the stack with no layer, for an unknown cause. So the zero of these shifts is unsure by about that much, and those from the blank were mostly more negative than the measured ones. This layer's mean shift is negative from the blank and positive from the stack with no layer, so the calculation doesn't show which way it moves a threshold.", "threshold_shift_of_all_cells_V": {"mean": -0.03, "standard_error": 0.064, "cells": 124, "mean_from_the_stack_with_no_layer": 0.237}, "r2SCAN": {"vacuum_step_hafnia_less_silica_eV": -2.188, "slab_gap_eV": 3.606, "highest_filled_state_shares": {"O": 0.95, "Si": 0.01, "Hf": 0.03, "Ge": 0.0, "Ti": 0.0}, "lowest_empty_state_shares": {"O": 0.44, "Si": 0.0, "Hf": 0.46, "Ge": 0.1, "Ti": 0.0}, "threshold_shift_V": 0.358, "largest_force_left_eV_per_angstrom": 0.09, "dopants": {"Ge": {"effective_coordination_number": 4.17, "oxygen_bond_angstrom": 1.784, "share_of_its_oxygens_on_Si": 0.13, "share_of_its_oxygens_on_Hf": 0.65}, "Ti": {"effective_coordination_number": 4.03, "oxygen_bond_angstrom": 1.835, "share_of_its_oxygens_on_Si": 0.33, "share_of_its_oxygens_on_Hf": 0.33}}, "Si_O_Si_bridges": 44, "oxygens_on_one_Si": 9, "O_O_bonds": 0}, "structure_from_the_learned_potentials": {"cell_angstrom": [10.5, 10.5, 29.0], "elements": "O O Si O O Si O O O O Si Si O Si O O Si Si Si O Si O O O Si Si O O O O Si Si O O O O Si O O O O O Si O Si Si O Si O O O O Si O O O O O O O O Si O Si Si Si O O Si O O O O O Hf O O O O O O Hf Hf Hf Hf O Hf Hf O O O O O O O Hf O Hf O O O O O O Hf O Hf Hf O O Hf O Hf O O O O O Hf Hf Hf O O Hf O O O Hf O O O Hf Hf O O Hf O O O O Hf Hf O O O O Ge O O O Ge O Ge O Ge Ge O O Ti O Ti Ge O O O O O O", "tags": "100111001101111001110010100101000110100000010100001100010110011111110101211221212111122111112222212112211222112221221111111122221112212212112222111111111111111111111111", "positions_angstrom": [[9.582, 8.352, 14.228], [4.109, 6.675, 7.314], [1.584, 4.051, 7.837], [9.518, 1.233, 10.611], [6.304, 3.806, 10.793], [2.994, 3.623, 10.382], [2.352, 7.379, 5.561], [8.678, 5.124, 7.454], [3.548, 2.212, 9.829], [8.632, 3.425, 9.498], [1.629, 8.667, 6.281], [8.96, 8.13, 12.706], [0.421, 3.226, 13.825], [1.377, 8.977, 9.426], [5.654, 9.055, 12.138], [1.655, 8.47, 7.908], [7.398, 9.168, 8.37], [0.751, 8.772, 14.522], [9.189, 10.154, 10.542], [7.901, 10.075, 16.269], [3.836, 0.393, 6.139], [2.869, 3.189, 7.369], [5.038, 6.763, 13.482], [0.127, 3.354, 7.673], [5.986, 7.494, 12.397], [7.943, 5.652, 6.09], [7.91, 9.407, 5.27], [1.638, 7.722, 10.445], [6.96, 10.434, 7.45], [2.247, 10.337, 9.6], [5.672, 6.67, 7.734], [6.789, 10.482, 5.829], [5.194, 10.15, 5.589], [10.353, 9.436, 9.702], [1.688, 7.549, 15.08], [5.534, 3.272, 6.495], [0.958, 7.255, 11.868], [0.074, 8.82, 5.793], [6.182, 8.06, 8.43], [6.534, 6.389, 6.402], [7.602, 4.289, 5.218], [2.514, 9.981, 5.887], [3.943, 3.288, 6.14], [4.714, 10.45, 10.24], [9.007, 8.393, 5.996], [5.092, 0.052, 11.821], [3.984, 0.674, 7.744], [2.973, 6.073, 6.308], [8.116, 2.613, 7.121], [3.692, 1.853, 5.385], [10.412, 3.759, 11.242], [1.804, 4.177, 9.432], [9.042, 3.619, 7.969], [3.614, 4.779, 5.486], [7.008, 1.477, 5.185], [5.981, 6.535, 11.068], [8.846, 6.849, 5.443], [3.334, 4.222, 14.999], [9.279, 8.094, 18.215], [8.65, 8.45, 7.594], [5.913, 5.393, 8.702], [3.608, 0.676, 9.324], [8.192, 2.867, 12.151], [9.215, 2.8, 10.85], [6.502, 2.876, 12.12], [5.594, 5.165, 10.283], [1.161, 8.483, 12.879], [4.024, 4.863, 10.42], [7.038, 2.917, 5.955], [7.802, 9.759, 9.797], [1.665, 5.462, 7.059], [6.118, 1.328, 11.883], [0.617, 5.982, 23.809], [6.938, 2.471, 19.475], [0.337, 2.395, 18.382], [8.258, 7.723, 21.8], [5.537, 0.728, 21.995], [4.369, 3.636, 17.814], [8.302, 2.472, 23.754], [9.213, 9.401, 20.222], [0.612, 2.482, 23.814], [8.675, 8.178, 16.236], [2.775, 7.536, 19.659], [5.045, 5.075, 14.517], [3.152, 7.893, 16.267], [0.61, 9.485, 23.815], [7.01, 4.223, 23.382], [8.216, 0.778, 19.719], [6.719, 7.619, 19.443], [1.83, 3.633, 17.534], [4.249, 5.907, 19.988], [3.934, 9.479, 15.432], [8.258, 4.221, 21.796], [8.302, 9.468, 23.76], [5.537, 4.228, 21.992], [1.76, 7.733, 23.386], [0.287, 0.73, 21.998], [5.779, 6.306, 17.579], [3.008, 7.739, 21.799], [6.752, 10.264, 18.907], [1.906, 8.005, 17.847], [8.258, 0.72, 21.802], [5.537, 7.731, 21.994], [4.271, 2.533, 20.123], [0.428, 9.483, 18.184], [0.285, 7.733, 21.999], [4.422, 2.478, 22.281], [7.008, 7.723, 23.385], [1.425, 10.292, 14.49], [6.379, 5.038, 15.97], [1.758, 0.733, 23.389], [8.307, 5.967, 23.755], [9.673, 2.477, 22.283], [9.544, 3.995, 18.137], [5.861, 2.476, 23.809], [3.053, 9.484, 23.759], [9.09, 6.091, 20.154], [6.786, 7.656, 16.728], [2.939, 4.252, 19.6], [8.322, 4.545, 16.456], [8.299, 4.202, 19.677], [7.714, 1.51, 14.255], [4.22, 6.252, 16.277], [2.873, 0.729, 19.627], [3.008, 4.231, 21.796], [3.058, 5.983, 23.75], [3.055, 2.486, 23.758], [9.675, 5.977, 22.283], [4.32, 9.44, 20.2], [9.141, 6.228, 16.193], [1.744, 5.847, 19.655], [9.671, 9.48, 22.286], [7.006, 0.723, 23.386], [9.591, 0.708, 18.301], [5.864, 5.976, 23.806], [4.425, 5.98, 22.277], [1.568, 0.727, 18.01], [0.287, 4.228, 21.998], [0.095, 9.138, 16.227], [9.465, 2.476, 20.161], [1.762, 4.23, 23.384], [4.42, 9.48, 22.284], [5.86, 9.476, 23.812], [3.008, 0.737, 21.802], [7.149, 4.998, 18.312], [8.98, 9.606, 12.044], [7.704, 1.234, 15.978], [1.692, 2.516, 19.869], [4.47, 7.994, 18.167], [1.49, 5.813, 12.404], [5.435, 2.216, 18.432], [3.909, 0.383, 12.875], [8.482, 7.748, 19.803], [6.503, 2.154, 16.909], [1.084, 4.108, 12.49], [3.144, 3.269, 16.42], [1.736, 9.432, 19.863], [9.813, 7.112, 11.774], [3.142, 0.317, 14.552], [8.415, 4.346, 14.42], [9.096, 2.818, 14.122], [5.61, 9.014, 19.073], [5.783, 3.653, 13.324], [9.138, 2.464, 16.089], [4.39, 0.801, 18.292], [2.532, 3.335, 11.91], [3.248, 1.691, 15.747], [7.507, 7.513, 12.99]]}, "structure_after_r2SCAN": {"cell_angstrom": [10.5, 10.5, 29.0], "elements": "O O Si O O Si O O O O Si Si O Si O O Si Si Si O Si O O O Si Si O O O O Si Si O O O O Si O O O O O Si O Si Si O Si O O O O Si O O O O O O O O Si O Si Si Si O O Si O O O O O Hf O O O O O O Hf Hf Hf Hf O Hf Hf O O O O O O O Hf O Hf O O O O O O Hf O Hf Hf O O Hf O Hf O O O O O Hf Hf Hf O O Hf O O O Hf O O O Hf Hf O O Hf O O O O Hf Hf O O O O Ge O O O Ge O Ge O Ge Ge O O Ti O Ti Ge O O O O O O", "tags": "100111001101111001110010100101000110100000010100001100010110011111110101211221212111122111112222212112211222112221221111111122221112212212112222111111111111111111111111", "positions_angstrom": [[9.805, 8.358, 14.263], [4.109, 6.675, 7.314], [1.584, 4.051, 7.837], [9.568, 1.225, 10.576], [6.332, 3.777, 10.786], [3.051, 3.613, 10.361], [2.352, 7.379, 5.561], [8.678, 5.124, 7.454], [3.63, 2.214, 9.81], [8.651, 3.426, 9.503], [1.629, 8.667, 6.281], [9.119, 8.162, 12.752], [0.52, 3.173, 13.783], [1.43, 8.975, 9.429], [5.765, 9.014, 12.126], [1.655, 8.47, 7.908], [7.398, 9.168, 8.37], [1.005, 8.716, 14.552], [9.24, 10.142, 10.539], [8.22, 10.024, 16.306], [3.836, 0.393, 6.139], [2.869, 3.189, 7.369], [5.254, 6.745, 13.584], [0.127, 3.354, 7.673], [6.137, 7.47, 12.434], [7.943, 5.652, 6.09], [7.91, 9.407, 5.27], [1.741, 7.729, 10.442], [6.96, 10.434, 7.45], [2.293, 10.337, 9.616], [5.672, 6.67, 7.734], [6.789, 10.482, 5.829], [5.194, 10.15, 5.589], [10.405, 9.412, 9.719], [1.953, 7.49, 15.107], [5.534, 3.272, 6.495], [1.102, 7.243, 11.87], [0.074, 8.82, 5.793], [6.182, 8.06, 8.43], [6.534, 6.389, 6.402], [7.602, 4.289, 5.218], [2.514, 9.981, 5.887], [3.943, 3.288, 6.14], [4.765, 10.432, 10.246], [9.007, 8.393, 5.996], [5.198, 0.012, 11.811], [3.984, 0.674, 7.744], [2.973, 6.073, 6.308], [8.116, 2.613, 7.121], [3.692, 1.853, 5.385], [10.463, 3.757, 11.22], [1.847, 4.172, 9.429], [9.042, 3.619, 7.969], [3.614, 4.779, 5.486], [7.008, 1.477, 5.185], [6.086, 6.486, 11.125], [8.846, 6.849, 5.443], [3.645, 4.152, 15.078], [9.626, 8.027, 18.259], [8.65, 8.45, 7.594], [5.913, 5.393, 8.702], [3.656, 0.67, 9.33], [8.262, 2.847, 12.138], [9.272, 2.79, 10.829], [6.579, 2.85, 12.1], [5.64, 5.155, 10.293], [1.386, 8.426, 12.914], [4.067, 4.866, 10.451], [7.038, 2.917, 5.955], [7.847, 9.74, 9.803], [1.665, 5.462, 7.059], [6.212, 1.296, 11.875], [1.09, 5.91, 23.863], [7.375, 2.4, 19.523], [0.767, 2.322, 18.486], [8.731, 7.652, 21.854], [6.01, 0.656, 22.049], [4.725, 3.545, 17.893], [8.775, 2.4, 23.808], [9.684, 9.329, 20.262], [1.085, 2.41, 23.868], [8.964, 8.113, 16.298], [3.207, 7.494, 19.7], [5.334, 5.045, 14.602], [3.436, 7.803, 16.272], [1.083, 9.413, 23.869], [7.483, 4.151, 23.436], [8.648, 0.721, 19.765], [7.11, 7.573, 19.543], [2.2, 3.591, 17.629], [4.722, 5.83, 19.977], [4.181, 9.42, 15.463], [8.731, 4.149, 21.85], [8.775, 9.396, 23.814], [6.01, 4.156, 22.046], [2.233, 7.662, 23.44], [0.76, 0.658, 22.052], [6.093, 6.209, 17.687], [3.48, 7.667, 21.853], [7.191, 10.189, 18.999], [2.271, 7.945, 17.901], [8.73, 0.648, 21.856], [6.01, 7.659, 22.048], [4.742, 2.471, 20.183], [0.786, 9.402, 18.237], [0.758, 7.661, 22.053], [4.895, 2.407, 22.335], [7.481, 7.652, 23.439], [1.653, 10.248, 14.534], [6.668, 4.968, 16.068], [2.231, 0.661, 23.443], [8.78, 5.896, 23.809], [10.146, 2.405, 22.337], [9.898, 3.857, 18.132], [6.334, 2.404, 23.863], [3.526, 9.412, 23.813], [9.517, 6.026, 20.195], [7.107, 7.585, 16.851], [3.373, 4.182, 19.655], [8.632, 4.484, 16.472], [8.722, 4.139, 19.699], [7.836, 1.44, 14.265], [4.523, 6.177, 16.376], [3.279, 0.625, 19.697], [3.481, 4.159, 21.85], [3.531, 5.911, 23.804], [3.528, 2.414, 23.812], [10.148, 5.905, 22.337], [4.758, 9.354, 20.268], [9.448, 6.168, 16.2], [2.202, 5.791, 19.744], [10.144, 9.408, 22.34], [7.48, 0.651, 23.44], [9.98, 0.668, 18.32], [6.337, 5.905, 23.86], [4.898, 5.908, 22.331], [1.958, 0.642, 18.112], [0.76, 4.156, 22.052], [0.405, 9.057, 16.293], [9.926, 2.411, 20.224], [2.236, 4.158, 23.438], [4.894, 9.408, 22.338], [6.333, 9.404, 23.866], [3.481, 0.665, 21.856], [7.533, 4.944, 18.387], [9.092, 9.627, 12.066], [7.95, 1.168, 15.982], [2.151, 2.442, 19.955], [4.834, 7.958, 18.215], [1.588, 5.775, 12.382], [5.828, 2.135, 18.522], [4.054, 0.339, 12.91], [8.877, 7.684, 19.864], [6.793, 2.076, 16.974], [1.155, 4.079, 12.452], [3.496, 3.199, 16.5], [2.149, 9.344, 19.938], [9.958, 7.15, 11.812], [3.371, 0.266, 14.613], [8.575, 4.329, 14.424], [9.199, 2.777, 14.077], [6.018, 8.959, 19.082], [5.956, 3.631, 13.351], [9.34, 2.426, 16.015], [4.813, 0.683, 18.398], [2.58, 3.28, 11.876], [3.537, 1.61, 15.857], [7.665, 7.538, 13.019]]}, "run_times": ["melt and quench of 2 cells with the learned potential PET-MAD, 64 runs (168 atoms): 2,478 to 6,967 s each on 4 vCPUs (AMD EPYC, Intel Xeon).", "r²SCAN relaxation, 127 runs (168 atoms): 91 to 1,007 s each on 16 vCPUs (AMD EPYC, Intel Xeon).", "HSE06 single point, 4 runs (168 atoms): 656 to 1,028 s each on 16 vCPUs (AMD EPYC, Intel Xeon)."]}